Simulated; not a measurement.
{"formula": "BaMo2(PO4)3", "space_group": "R-3c", "property": "surface energy and work function", "of": {"face": "(1 0 -1 1)", "terminations": ["PO2, with O at 0.28 Å beneath it as cut", "O, with Mo at 0.44 Å beneath it as cut"]}, "method": {"name": "r²SCAN on a slab", "program": "dft", "known_error": "In our r²SCAN tests on four faces of Fe and Ni, work functions were 0.25 to 1.0 eV too low, and Fe's mean surface energy matched measurement; other magnets' are untested."}, "notes": ["The slab was started in the crystal's magnetic order, and no other was tried at the face.", "The surface stress is rough: in our test on one face of a metal, it went from 0.8 to 1.9 N/m with the mesh and the thickness.", "The moments are sizes, for each element's outermost atoms, however deep those lie. Each is within a sphere whose radius is about 0.4 of its atom's shortest bond, so a change in that bond at the face changes the value by that alone.", "The cut breaks 7.0 Mo–O (2.02 to 2.08 Å), 2.8 Ba–O (2.75 Å) and 1.4 P–O (1.54 Å) bonds per nm², besides 4.2 Ba–O (3.44 to 3.50 Å) contacts, for the two new faces together.", "The slab's two sides differ, so its energy and stress are their means, and any pair of numbers is in the order of the terminations.", "The slab's atoms weren't shaken in DFT, so any distortion that orders the orbitals at the face may have been missed. In our tests with a U on six faces whose ions have a choice of orbitals, shaking lowered two surface energies, by 12 and 23%.", "The slab is bare and stoichiometric. A learned potential (PET-OMat) chose its cut and starting positions, from which r²SCAN relaxed it, with its middle held. A reconstruction may have been missed, and no other thickness was tried.", "The remaining notes are on the crystal's structure and ground state.", "Without a U, r²SCAN can turn an insulating oxide or halide with moments into a metal.", "r²SCAN can give a metal moments that are too large, or that the real one lacks, and can choose the wrong order."], "caution": "Some of these results are doubtful; see the notes after them.", "values": {"mean_surface_energy_J_per_m2": 1.13, "work_function_eV": [5.26, 5.22], "mean_tensile_surface_stress_averaged_over_directions_N_per_m": 1.1, "outer_atoms_move_out_from_slab_middle_A": [{"O": {"least": -0.38, "greatest": 0.55}, "P": -0.59}, {"O": -0.17}], "moment_within_spheres_of_topmost_atoms_μB": [{"Mo": 1.58}, {"Mo": 1.4}], "their_moment_within_spheres_in_the_crystal_μB": [{"Mo": 1.4}, {"Mo": 1.4}]}, "structure": {"cell": {"a": 8.615, "c": 23.853}, "sites": [["Ba", "6b", 0, 0, 0], ["Mo", "12c", 0, 0, 0.1505], ["P", "18e", 0.286, 0, 0.25], ["O", "36f", 0.0259, 0.1953, 0.9054], ["O", "36f", 0.0485, 0.216, 0.1978]], "relaxed_in": "r²SCAN", "starting_structure": "a measured one from the Crystallography Open Database", "slab": {"atoms": 72, "thickness_A": 14.2, "surface_cell": {"a": 8.6, "b": 9.39, "gamma": 117.2}}}, "ground_state": {"method": "r²SCAN", "program": "dft", "energy_above_hull_meV_per_atom": 11, "magnetic_order": "ferromagnetic", "kind_of_order_is_decided_in_this_method": false}, "notes_on_the_results": {"notes": ["Relaxing forms new P–O bonds of 1.68 Å in place of severed ones.", "It moves O atoms by up to 1.4 Å, so the values are of a face that has rearranged, and may no longer end as it was cut.", "In r²SCAN+U (U = 2.7 eV on Mo) the crystal is a metal. Here it's relaxed and cut without the U, which our slabs keep only for closed shells, or for magnets with a clear gap. The slab's d or f electrons may still have settled in other orbitals than the crystal's, which isn't checked directly.", "Another cut of this face gives 1.14 J/m², as the mean of its two sides.", "The remaining notes are on the crystal's structure and ground state.", "Its volume ends 5% larger than in the measured structure from which it began, which is beyond the usual error.", "The magnetic order is undecided, since the lowest states are too close to rank with confidence.", "A distortion to a lower symmetry strains the crystal by up to 0.5% and shifts atoms by up to 0.04 Å, which is averaged out in the structure that is given.", "The ground state's Fermi level lies about 0.2 eV below a gap of about 1.6 eV, with 2 holes between them for every 36 atoms."]}, "run_times": {"this_property": ["The learned potential PET-OMat, first guess at the structure, which DFT may not use (36 atoms): 13 s on 4 vCPUs (AMD EPYC).", "The learned potential PET-OMat, screening and relaxations of candidate slabs, 4 runs: from 2.1 min (at most 96 atoms, 1 face) to 16 min (at most 200 atoms, 11 faces) on 16 vCPUs, summing to 25 min.", "r²SCAN relaxation in a fixed cell, 4 runs (spin-polarised, cell with vacuum): from 4.0 min (108 atoms, 15 k-points, 9 steps) to 12 min (72 atoms, 25 k-points, 12 steps) on 16 vCPUs (AMD EPYC), summing to 35 min.", "r²SCAN single point, 7 runs (spin-polarised): from 3.1 min (36 atoms, 490 k-points) to 7.7 min (72 atoms, 49 k-points, cell with vacuum) on 16 vCPUs (AMD EPYC), summing to 37 min.", "Together these used 26 vCPU-hours.", "These runs were for 4 cuts of its faces together."]}}